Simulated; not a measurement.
{"formula": "Ge2ON2", "space_group": "Cmc2_1", "property": "point defect", "of": {"defect": "C on O's site"}, "method": {"name": "HSE06 supercell at one k-point, with the atoms held where r²SCAN left them after a search in PBEsol, and corrected for its size", "program": "VASP 6.6.1, with our DFT code for the band gap and the permittivities, and pydefect 0.10.1 for the correction", "known_error": "Only two deep acceptors' levels were checked, which were 0.06 and 0.13 eV deeper than measured."}, "notes": ["Charges from +4 to −2 were calculated, in a supercell of 60 atoms whose images lie 9.8 Å apart. There, at one mean-value k-point, away from Γ, VASP relaxed 22 defect structures with PBEsol, and then, with r²SCAN, the best at each charge that the defect held. A relaxation stops, often at its first step in the second functional, once it is predicted to gain under 4 meV more in the first or 8 meV in the second, and that gain is counted. One that runs out of steps may have up to 50 meV left. The size correction (after Kumagai and Oba) uses a static permittivity of 6.6 to 7.6 by axis.", "The remaining notes are on the crystal's structure and ground state.", "The gap in r²SCAN is typically 20 to 30% too narrow, by our tests."], "caution": "Some of these results are doubtful; see the notes after them.", "values": {"host_band_gap_eV": 4.43, "stable_charges": [4, 3, 2, 0, -1], "further_charges_may_be_stable": true, "transition_levels": [{"charges": "+4/+3", "above_valence_band_eV": 0.18, "below_conduction_band_eV": 4.25}, {"charges": "+3/+2", "above_valence_band_eV": 0.38, "below_conduction_band_eV": 4.05}, {"charges": "+2/0", "above_valence_band_eV": 1.26, "below_conduction_band_eV": 3.18}, {"charges": "0/-1", "above_valence_band_eV": 3.78, "below_conduction_band_eV": 0.65}]}, "structure": {"cell": {"a": 9.33, "b": 5.775, "c": 5.124}, "sites": [["Ge", "8b", 0.1751, 0.1542, 0], ["O", "4a", 0, 0.2404, 0.0817], ["N", "8b", 0.2083, 0.1283, 0.6508]], "relaxed_in": "r²SCAN", "starting_structure": "a measured one from the Crystallography Open Database"}, "ground_state": {"method": "r²SCAN", "program": "our DFT code", "energy_above_hull_meV_per_atom": 4, "magnetic_order": "none"}, "notes_on_the_results": {"notes": ["VASP then ran HSE06 on seven of the defect's structures and on the perfect cell, with the atoms held. Those are the states that were stable in r²SCAN or might become so, and the hybrid hasn't tested any other charge. The valence-band top is the perfect cell's highest level, moved by r²SCAN's step from its k-point to the true top, and the gap of 4.4 eV is HSE06's by our DFT code.", "As the Fermi level rises through the gap, the defect's charge goes from +4 to +3, then +2, then 0, then −1. (+4/+3) lies 0.18 eV above the valence-band top and 4.25 eV below the conduction-band bottom. (+3/+2) lies 0.38 eV above the valence-band top and 4.05 eV below the conduction-band bottom. (+2/0) lies 1.26 eV above the valence-band top and 3.18 eV below the conduction-band bottom. It takes more than one electron at once (negative U), and there the charge +1 lies 0.18 eV higher. (0/−1) lies 3.78 eV above the valence-band top and 0.65 eV below the conduction-band bottom.", "Counting from the valence-band top, the study from r²SCAN's energies, in the same gap, has (+4/+3) at 0.05 eV; (+3/+2) at 0.47 eV; (+2/+1) at 1.13 eV; (+1/0) at 1.18 eV; (0/−1) at 3.60 eV.", "At a charge of −1, with one unpaired electron and 83% of the atoms' spin on one O and one C, it has 1 O at 1.31 Å and 2 Ge at 1.92 Å, where O had 2 Ge at 1.76 Å, and lies 0.3 Å off the site, and one O atom has moved 2.3 Å towards the defect's site. At a charge of 0, it has 1 O at 1.22 Å, where O had 2 Ge at 1.76 Å (of which 2 Ge are now 1.99 Å away), and one O atom has moved 2.5 Å towards the defect's site. At a charge of +2, it has 1 O at 1.22 Å, where O had 2 Ge at 1.76 Å (of which 2 Ge are now 1.99 Å away), and lies 0.3 Å off the site, and one O atom has moved 2.3 Å towards the defect's site. At a charge of +3, with one unpaired electron and 32% of the atoms' spin on one O, it has 1 O at 1.18 Å, where O had 2 Ge at 1.76 Å (of which 2 Ge are now 2.11 Å away), and lies 0.3 Å off the site, and one O atom has moved 2.4 Å towards the defect's site. At a charge of +4, it has 1 O at 1.14 Å, where O had 2 Ge at 1.76 Å (of which 2 Ge are now 2.75 Å away), and lies 1.0 Å off the site, and one O atom has moved 1.8 Å towards the defect's site.", "At a charge of +1, HSE06 leaves a force of 1.2 eV/Å, net of any in the perfect cell, on an atom of a localised state that misses being stable by 0.18 eV, so that state might gain up to some tenths of an eV by relaxing.", "That near the valence-band top, and at so high a charge, (+4/+3) may not lie in the gap at all, given the error of the correction for the cell's size. Not every starting structure settled in the search for a distortion that traps a hole at a charge of −2, so a lower state at a charge of −1 may have been missed.", "No charge more positive than +4 was calculated, though it may reach one, so a level may be missing. Only the nearest neighbours are listed, so longer bonds may be left out.", "The charge +3 is stable by only 0.10 eV, which is within this method's error, so it may not be stable at all. In the study in r²SCAN, the last hole at a charge of +4 and +3 is bound hardly more deeply, if at all, than one that traps itself in the perfect crystal, which gains 0.40 eV with its self-interaction avoided. So it may belong or pass to the host, and those charges may not be stable. HSE06 often makes so wide a gap too narrow, by a few tenths of an eV or, in the widest, by over 2 eV, so levels may lie further from one edge or both than is given, and one just inside the true gap may be missed.", "The remaining notes are on the crystal's structure and ground state.", "Only estimates put some other structures of this formula higher, so one may still be lower. They rest partly on a stored DFT result in VASP's r²SCAN, shifted by a fit to the scale of our DFT code's r²SCAN, and partly on structures that a learned potential relaxed, and DFT didn't."]}, "run_times": {"this_property": ["Our DFT code, r²SCAN single point (10 atoms, 72 k-points): 11 s on 4 vCPUs (AMD EPYC).", "Our DFT code, HSE06 single point with band energies (10 atoms, 48 k-points, bands at 2 k-points): 41 s on 16 vCPUs (AMD EPYC).", "Our DFT code, r²SCAN single point with band energies (10 atoms, 180 k-points, bands at 4 k-points): 15 s on 4 vCPUs (AMD EPYC).", "Our DFT code, r²SCAN DFPT Γ-point phonons, permittivity and Born charges with their ground state (10 atoms, 72 k-points, further k-points of its own for the field's response): 11 s on 16 vCPUs (AMD EPYC).", "pydefect, finite-size charge corrections, 37 runs: 1 to 3 s each on 4 vCPUs, summing to 86 s.", "Its runs, timed or not, include those on the perfect crystal, and the semilocal search for the defect's structures."]}}